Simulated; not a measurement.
{"property": "adsorption energy", "adsorbate": "SiH2Cl2", "adsorbate_name": "dichlorosilane", "adsorbate_formula": "H2Cl2Si", "surface": "bare TiN(100)", "series": ["Adsorption of the chlorosilanes on bare TiN(100), changing the number of Cl", "Adsorption of the disubstituted silanes, SiH2X2, on bare TiN(100), changing the group X", "Adsorption of SiH2Cl2 on the bare (100) faces of cubic nitrides and carbides, changing the compound", "Adsorption of SiH2Cl2 on the metals, nitrides and oxides that meet in selective deposition, changing the surface"], "definition": "The energy of the slab with one adsorbate, less those of the relaxed clean slab and the free adsorbate, so that a negative one means binding. It has no zero-point, thermal or spin–orbit term.", "method": "Plane-wave PAW DFT, with a dipole correction and Gaussian smearing of 0.2 eV, extrapolated to none. r²SCAN+rVV10 relaxed the slabs at a cutoff of 570 eV with a shifted 2×2 mesh, and their energies are single points with a Γ-centred 3×3 mesh. rev-vdW-DF2 and vdW-DF2 each relaxed the lowest structure and its references again, with no search of its own (so a looser form may be lower in it) and with the slab scaled to its own lattice, at 510 eV (570 for vdW-DF2). The free adsorbate is in a box, at Γ with 0.01 eV of smearing. The DFT code's cutoffs are the middle of a smooth edge, and its single points have its search for lower electronic states. The slab's runs have no spin.", "slab": "The slab was cut from the bulk crystal, with 4 atomic layers. The lowest 2 are held at the bulk's places. Its cell has 52 Ti and 52 N, and one adsorbate on one side, which is 0.86 per nm².", "search": "The learned potential PET-MAD with D3 and another learned potential proposed poses from 208 starts and 48 further moves. DFT took a few steps in 10 trials, and went on to relax 5. The search was for the whole molecule, and didn't look for its reactions, whose products may lie much lower. Starts were put in contact, so a barrier may lie between the gas and a structure here.", "known_errors": "Against 5 measured energies of small molecules on RuO₂, IrO₂ and TiN, r²SCAN+rVV10 failed our check. It missed them by 0.47 eV on average (41% of their mean), mostly binding too strongly. The other methods' errors in the energies were 31% in rev-vdW-DF2, 17% in vdW-DF2 and 36% in RPBE. None of those adsorbates had Cl or Si. Against the RPA on its own structures, on Cu, Ru, Mo and TiN, r²SCAN+rVV10 bound molecules more strongly by 0.42 eV on average (44%, in 38 cases), and atoms and radicals by 0.45 eV (12%, in 17). rev-vdW-DF2 did so by 21% and 13%. In 70 random cases, two searches that were at least as thorough as this one differed by over 0.05 eV in five (by up to 1.2 eV, or about 50%), and in a sixth only one of them found a minimum with the molecule whole. So a lower structure is missed in a few per cent or more. In 25 cases, 1.3 to 2 times the area moved the energy by 0.02 eV on average (1%), and 0.19 at most. On ten metallic faces two more held layers moved CO's and O's energies by 0.06 eV on average (2%), and by 0.13 at most. ", "adsorption_energy_eV": {"r²SCAN+rVV10": -1.8, "rev-vdW-DF2": -1.51, "vdW-DF2": -1.18}, "agreement": "The 3 functionals agree on the sign. They span 0.62 eV, or 34% of r²SCAN+rVV10's value.", "lower_product_from_another_start": {"about": "So in r²SCAN+rVV10 the whole adsorbate is at best metastable. The barrier to this wasn't calculated and may be high, and other products may lie lower.", "binding": "It is split into ClH2Si (bonded to the surface's Ti) and Cl (bonded to the surface's Ti). Within the adsorbate 1 Si–Cl bond opened.", "energy_from_the_same_zero_eV": {"r²SCAN+rVV10": -1.94, "rev-vdW-DF2": -1.6, "vdW-DF2": -1.71}}, "log10_of_the_desorption_rate_per_s": {"about": "Only an estimate, which takes the binding energy for the barrier. Its prefactor of 1e16 per second is assumed, and could be off by two or three powers of ten. Each 0.1 eV of error in the energy is about another, and r²SCAN+rVV10 mostly binds too strongly, so the true rate is probably higher, and may lie outside the range. A reaction may come first.", "150 °C": {"r²SCAN+rVV10": -5, "range_over_the_functionals": [-5, 2]}, "300 °C": {"r²SCAN+rVV10": 0, "range_over_the_functionals": [0, 6]}}, "in_r²SCAN+rVV10": {"geometry": {"about": "A bond here is a distance within 0.4 Å of the sum of two covalent radii, or 0.3 Å with H.", "binding": "Its Si is bonded to 1 N of the surface; 2 of its Cl are each bonded to 1 Ti of the surface.", "bonds_to_the_surface": {"adsorbate Si (which had bonds to 2 Cl and 2 H) to surface N (which had bonds to 5 Ti)": {"ang": [1.73], "bond_index_ICOBI": [0.81]}, "adsorbate Cl (which had bonds to 1 Si) to surface Ti (which had 5 N among its neighbours)": {"ang": [2.64, 2.64], "bond_index_ICOBI": [0.25, 0.25]}}, "height_of_its_lowest_Si_over_the_outermost_N_and_Ti_ang": 1.88, "its_most_changed_bonds_free_and_adsorbed_ang": {"Si–Cl": [[2.04, 2.219], [2.04, 2.219]], "Si–H": [[1.473, 1.537], [1.473, 1.537]]}, "largest_move_in_the_slab_but_for_H_ang": {"Ti": 0.15}, "shortest_distance_to_its_periodic_images_ang": 6.71}, "parts_of_the_energy_eV": {"straining_the_slab": 0.47, "straining_the_adsorbate": 2.79, "joining_the_two_in_those_shapes": -5.06}, "rVV10's_term_within_the_whole_eV": -0.45, "bader_charges_e": {"net_on_the_adsorbate's_atoms": -0.02, "at_its_closest_bonds_before_and_after": {"adsorbate Si (which had bonds to 2 Cl and 2 H)": [2.91, 2.91], "surface N (which had bonds to 5 Ti)": [-1.78, -2.11], "adsorbate Cl (which had bonds to 1 Si)": [-0.78, -0.77], "surface Ti (which had 5 N among its neighbours)": [1.84, 1.83]}}, "dipole_of_the_free_adsorbate_debye": 1.12, "work_function_clean_and_covered_eV": [2.78, 3.46], "d_band_centre_of_the_clean_site_from_the_fermi_level_eV": {"Ti": 0.83}, "vibrations": {"about": "Harmonic and unscaled. The slab is fixed but for atoms bonded to the adsorbate (unless 6.5 or more times as heavy as their partner), so some modes are partly the slab's. The zero-point change is with all of it fixed. The adsorbed list has only modes with over 12% of their kinetic energy on the adsorbate, so it may lack the Si–N stretching against the surface, in which mostly the slab's lighter atom moves. Modes against the surface are rough, and those under 100 cm⁻¹ aren't listed.", "free_per_cm": [2277, 2264, 956, 874, 713, 596, 584, 522, 186], "adsorbed_per_cm": [1880, 1845, 985, 962, 915, 883, 818, 484, 464, 415, 346, 318, 312, 171, 169, 107, 103], "change_of_zero_point_energy_on_adsorption_eV": 0.03}, "other_relaxed_structures": [{"binding": "2 of its Cl are each bonded to 1 Ti of the surface; its Si is bonded to 1 N of the surface; 1 of its H is bonded to 1 Ti of the surface.", "closest_bonds": ["adsorbate Cl (which had bonds to 1 Si) to surface Ti (which had 5 N among its neighbours), 2.48 Å", "adsorbate Si (which had bonds to 2 Cl and 2 H) to surface N (which had bonds to 5 Ti), 1.73 Å"], "energy_from_the_same_zero_eV": -1.76}], "structure": {"about": "In Å, from the slab's nearest atom, with z along the outward normal.", "cell_ang": [[10.77, 0.0, 0.0], [0.0, 10.77, 0.0], [0.0, 0.0, 27.0]], "adsorbate": ["Si 0.00 0.00 1.73", "H -1.49 -0.29 1.97", "H 1.49 0.29 1.97", "Cl 0.41 -2.05 2.47", "Cl -0.41 2.05 2.47"], "nearest_atoms_of_the_slab": ["N 0.00 0.00 0.00", "Ti -2.17 -0.42 -0.17", "Ti 2.17 0.42 -0.17", "Ti 0.43 -2.21 -0.16", "Ti -0.43 2.21 -0.17", "N 2.50 -1.67 -0.10", "N -2.50 1.67 -0.10", "N -1.67 -2.50 -0.10", "N 1.67 2.50 -0.10", "N 0.84 -4.17 -0.08", "N -0.84 4.17 -0.08", "N 4.15 0.84 -0.05", "N -4.15 -0.83 -0.05"]}}, "as_the_other_functionals_relaxed_it": {"rev-vdW-DF2": {"lattice_longer_by_percent": 0.1, "bond_from_its_Si_to_N_ang": 1.75}, "vdW-DF2": {"lattice_longer_by_percent": 2.5, "bond_from_its_Si_to_N_ang": 1.75}}, "orbital_levels_from_the_vacuum_eV": {"about": "An empty level within 1.2 eV of the vacuum is left out.", "r²SCAN+rVV10": {"free_adsorbate": {"highest_filled": -8.08}}}, "runs_below": "They are those on the slab with its adsorbate, and any that ran out of memory. The references' had like inputs, and are left out with their warnings. The first steps were stopped after six on purpose, which the DFT code can call a failure.", "run_times": ["relaxations with a learned potential, and not DFT (109 atoms): 19 s on one shared H100.", "search for poses with the learned potential PET-MAD-S 1.6.0 and D3 (109 atoms): 1,031 s on 16 vCPUs (AMD EPYC).", "r²SCAN+rVV10 first steps from several poses in the DFT code, 3 runs (109 atoms): 517 to 1,007 s each on 8 vCPUs (AMD EPYC).", "r²SCAN+rVV10 relaxation, 4 runs (109 atoms): 177 to 477 s each on 8 vCPUs (AMD EPYC, Intel Xeon).", "r²SCAN+rVV10 forces at displaced structures, for vibrations, in the DFT code (109 atoms): 3,794 s on 8 vCPUs (AMD EPYC).", "r²SCAN+rVV10 single point, 3 runs (109 atoms): 275 to 579 s each on 16 vCPUs (AMD EPYC).", "run in the DFT code that needed more memory: 362 s on 8 vCPUs (AMD EPYC).", "rev-vdW-DF2 relaxation, 2 runs (109 atoms): 186 to 198 s each on 8 vCPUs (AMD EPYC).", "rev-vdW-DF2 single point, 2 runs (109 atoms): 94 to 117 s each on 16 vCPUs (AMD EPYC).", "vdW-DF2 relaxation, 2 runs (109 atoms): 284 to 355 s each on 8 vCPUs (AMD EPYC).", "vdW-DF2 single point, 2 runs (109 atoms): 122 to 138 s each on 16 vCPUs (AMD EPYC)."]}